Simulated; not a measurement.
{"formula": "NbCuSi", "space_group": "P4/nmm", "property": "electric field gradients and quadrupole couplings", "method": {"name": "r²SCAN", "program": "dft", "known_error": "In our tests on 74 crystals, 83 quadrupole couplings of various elements lay typically 10% from the measured ones, and within 25% four times in five, though small ones can be far off."}, "notes": ["The gradients are for atoms at rest. Vzz is the tensor's principal value of largest size. A coupling is the size of eQVzz/h, for the isotope's tabulated quadrupole moment Q (Stone, IAEA, INDC(NDS)-0833, 2021)."], "caution": "Some of these results are doubtful; see the notes after them.", "values": {"sites": {"Nb": {"Vzz_1e21_V_per_m2": -1.57, "asymmetry": 0.0, "isotope": "93Nb", "quadrupole_coupling_size_MHz": 12.1, "highest_NQR_line_MHz": 2.02}, "Cu": {"Vzz_1e21_V_per_m2": 0.34, "asymmetry": 0.0, "Vzz_axis": "along c", "isotope": "63Cu", "quadrupole_coupling_size_MHz": 1.79, "highest_NQR_line_MHz": 0.895}, "Si": {"Vzz_1e21_V_per_m2": 0.32, "asymmetry": 0.0}}}, "structure": {"origin_choice": 2, "cell": {"a": 3.561, "c": 6.589}, "sites": [["Nb", "2c", 0.25, 0.25, 0.3625], ["Cu", "2a", 0.75, 0.25, 0], ["Si", "2c", 0.25, 0.25, 0.7597]], "relaxed_in": "r²SCAN", "starting_structure": "a calculated one from the Open Quantum Materials Database"}, "ground_state": {"method": "r²SCAN", "program": "dft", "energy_above_hull_meV_per_atom": 0, "magnetic_order": "none"}, "notes_on_the_results": {"notes": ["By Löwdin's projections, Cu's d orbitals hold 9.68 electrons, and dxy + dx²−y² − (dxz + dyz)/2 − dz² is +0.04, with z along the axis of Vzz. These counts move charge from anions to cations, so they compare only between sites with like neighbours, and to about 0.03 electron. A positive imbalance makes Vzz more positive, but uneven p orbitals, which aren't counted, often outweigh it.", "At Nb and Si, a coarser mesh of k-points may change the gradient by up to a quarter, or by 0.04 × 10²¹ V/m² where it is small."]}, "run_times": {"this_property": ["r²SCAN single point with electric field gradients (6 atoms, 4,608 k-points): 10 s on 16 vCPUs (AMD EPYC).", "r²SCAN single point with electric field gradients (6 atoms, 2,250 k-points): 15 s on 4 vCPUs (AMD EPYC).", "r²SCAN single point (6 atoms, 980 k-points): 9 s on 4 vCPUs (AMD EPYC).", "Together these used 4.3 vCPU-minutes."]}}